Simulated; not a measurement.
{"formula": "ScPt7Ge2", "space_group": "I4/mmm", "property": "orbital make-up of the electronic states", "method": {"name": "r²SCAN, with Löwdin's projections of the states", "program": "our DFT code", "known_error": "In our tests on 61 crystals, our DFT code and VASP agreed within 0.05 eV on a centre and 1 point on a share nine times in ten, but another choice of orbitals often changes a share by 10 to 60% of itself, and typically moves a centre by 0.1 eV, or by 0.3 for an early metal's d and 0.7 for a metal's p."}, "notes": ["Our DFT code projects the states on free atoms' orbitals, made orthogonal by Löwdin's method, and our own script averages over energy, so counts and shares are approximate.", "A shell's centre is the mean energy of the middle 80% of its filled states, over all its element's atoms, and its marks are the means around their 10% and 90% points. Its count includes its share of the bonds, so a formally empty shell has one too.", "Energies are from the Fermi level, and states are counted down to −12 eV, or −17 for Sc 3d, Ge 4s and Ge 4p. A shell may have gaps between its marks, so its centre is a mean and needn't be a level. Weight in a distant band can pull a mark far out, and the centre too.", "Densities of states are of both spins, and are converged to about 5%, except beside narrow peaks and in dips. Those at the Fermi level are averaged over about 0.1 eV, so beside a steep edge they take in its tail.", "The rest of the states lies in shells that aren't named, such as most elements' outer s, or in no orbital, as between the atoms. Most metals' empty p shells aren't projected on, so their neighbours' counts and shares take in part of that weight.", "The d shell of Sc is wide enough to take in part of the neighbours' states, so its weight in the filled states and at the Fermi level can be too high.", "These states are calculated without spin–orbit coupling, which would split Pt 5d."], "values": {"filled_shells": {"Sc 3d": {"electrons_per_atom": 1.8, "centre_eV": -3.11, "lower_mark_eV": -5.6, "upper_mark_eV": -0.9}, "Pt 5d": {"electrons_per_atom": 9.0, "centre_eV": -3.48, "lower_mark_eV": -5.8, "upper_mark_eV": -1.4}, "Ge 4s": {"electrons_per_atom": 1.4, "centre_eV": -10.13, "lower_mark_eV": -11.6, "upper_mark_eV": -2.9}, "Ge 4p": {"electrons_per_atom": 2.8, "centre_eV": -5.11, "lower_mark_eV": -7.3, "upper_mark_eV": -1.4}}, "states_at_the_fermi_level_per_eV_per_atom": 0.27, "mean_states_per_eV_per_atom_in_ranges_from_the_fermi_level": {"−1.5 to 0 eV": 0.54, "−0.3 to 0 eV": 0.47, "0 to 0.3 eV": 0.25, "0 to 1.5 eV": 0.28}, "shares_at_the_fermi_level_percent": {"Pt 5d": 58, "Ge 4p": 15, "Sc 3d": 5, "Ge 4s": 3, "the rest": 19}, "states_at_the_fermi_level_per_eV_per_atom_of_its_element": {"Sc 3d": 0.15, "Pt 5d": 0.22, "Ge 4s": 0.044, "Ge 4p": 0.2}}, "structure": {"cell": {"a": 4.015, "c": 20.166}, "sites": [["Sc", "2a", 0, 0, 0], ["Pt", "2b", 0, 0, 0.5], ["Pt", "4d", 0, 0.5, 0.25], ["Pt", "8g", 0, 0.5, 0.0992], ["Ge", "4e", 0, 0, 0.3265]], "relaxed_in": "r²SCAN", "starting_structure": "a calculated one from the Alexandria database"}, "ground_state": {"method": "r²SCAN", "program": "our DFT code", "energy_above_hull_meV_per_atom": 14, "magnetic_order": "none"}, "notes_on_the_results": {"notes": ["Within 1.5 eV of the Fermi level the density of states, per eV and atom and averaged over about 0.1 eV, is highest (1.05) at the lower end of that range. Within 1.5 eV of the Fermi level it is lowest (0.21) at +0.60 eV."]}, "run_times": {"this_property": ["Our DFT code, r²SCAN single point with density of states (10 atoms, 9×9×9 k-mesh, 17×17×17 k-mesh for the density of states): 44 s on 16 vCPUs (AMD EPYC)."]}}